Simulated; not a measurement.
{"formula": "Sc3Hf4TaN8", "space_group": "R-3m", "property": "orbital make-up of the electronic states", "method": {"name": "r²SCAN, with Löwdin's projections of the states", "program": "our DFT code", "known_error": "In our tests on 61 crystals, our DFT code and VASP agreed within 0.05 eV on a centre and 1 point on a share nine times in ten, but another choice of orbitals often changes a share by 10 to 60% of itself, and typically moves a centre by 0.1 eV, or by 0.3 for an early metal's d and 0.7 for a metal's p."}, "notes": ["Our DFT code projects the states on free atoms' orbitals, made orthogonal by Löwdin's method, and our own script averages over energy, so counts and shares are approximate.", "A shell's centre is the mean energy of the middle 80% of its filled states, over all its element's atoms, and its marks are the means around their 10% and 90% points. Its count includes its share of the bonds, so a formally empty shell has one too.", "What a shell has below the lowest energy that is counted, as in the 2s bands of N, O and F, is left out, so its count can be short.", "Energies are from the Fermi level, and states are counted down to −12 eV. A shell may have gaps between its marks, so its centre is a mean and needn't be a level. Weight in a distant band can pull a mark far out, and the centre too.", "Densities of states are of both spins, and are converged to about 5%, except beside narrow peaks and in dips. Those at the Fermi level are averaged over about 0.1 eV, so beside a steep edge they take in its tail.", "The rest of the states lies in shells that aren't named, such as most elements' outer s, or in no orbital, as between the atoms. Most metals' empty p shells aren't projected on, so their neighbours' counts and shares take in part of that weight.", "The d shell of Sc is wide enough to take in part of the neighbours' states, so its weight in the filled states and at the Fermi level can be too high.", "These states are calculated without spin–orbit coupling, which would split Hf 5d and Ta 5d."], "structure": {"cell": {"a": 6.358, "c": 15.522}, "sites": [["Sc", "9d", 0.5, 0, 0.5], ["Hf", "3a", 0, 0, 0], ["Hf", "9e", 0.5, 0, 0], ["Ta", "3b", 0, 0, 0.5], ["N", "6c", 0, 0, 0.2515], ["N", "18h", 0.1664, 0.8336, 0.5837]], "relaxed_in": "r²SCAN", "starting_structure": "a calculated one from the Alexandria database"}, "values": {"filled_shells": {"Sc 3d": {"electrons_per_atom": 1.6, "centre_eV": -4.32, "lower_mark_eV": -6.8, "upper_mark_eV": -0.6}, "Hf 5d": {"electrons_per_atom": 2.3, "centre_eV": -4.96, "lower_mark_eV": -7.4, "upper_mark_eV": -0.8}, "Ta 5d": {"electrons_per_atom": 3.3, "centre_eV": -4.18, "lower_mark_eV": -7.2, "upper_mark_eV": -0.4}, "N 2p": {"electrons_per_atom": 4.2, "centre_eV": -5.48, "lower_mark_eV": -7.2, "upper_mark_eV": -3.8}}, "states_at_the_fermi_level_per_eV_per_atom": 0.26, "mean_states_per_eV_per_atom_in_ranges_from_the_fermi_level": {"−1.5 to 0 eV": 0.19, "−0.3 to 0 eV": 0.21, "0 to 0.3 eV": 0.29, "0 to 1.5 eV": 0.34}, "shares_at_the_fermi_level_percent": {"Hf 5d": 36, "Sc 3d": 24, "Ta 5d": 19, "N 2p": 17, "the rest": 3}, "states_at_the_fermi_level_per_eV_per_atom_of_its_element": {"Sc 3d": 0.33, "Hf 5d": 0.37, "Ta 5d": 0.8, "N 2p": 0.086}}, "ground_state": {"method": "r²SCAN", "program": "our DFT code", "energy_above_hull_meV_per_atom": 48, "magnetic_order": "none"}, "notes_on_the_results": {"notes": ["Within 1.5 eV of the Fermi level the density of states, per eV and atom and averaged over about 0.1 eV, is highest (0.40) at +1.40 eV. Within 1.5 eV of the Fermi level it is lowest (0.11) at the lower end of that range."]}, "run_times": {"this_property": ["Our DFT code, r²SCAN single point with density of states (16 atoms, 7×7×7 k-mesh, 13×13×13 k-mesh for the density of states): 21 s on 16 vCPUs (AMD EPYC)."]}}